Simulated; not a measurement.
{"formula": "CaNi2(PO4)2", "space_group": "C2/c", "property": "band gap and magnetic moments under pressure", "method": {"name": "r²SCAN+U (U = 2.4 eV on Ni), from cells of slightly less and more volume with the shape and atoms relaxed, at 0 K", "program": "dft", "known_error": "In our tests of r²SCAN on nine mostly stiff crystals without moments, the gap's dE/d ln V was on average 1.0 eV from the measured one and its dE/dP 7 meV per GPa, though a soft crystal's error per GPa can be many times that, and those tests say nothing of a magnet's slopes."}, "notes": ["The remaining notes are on the crystal's structure and ground state.", "In our tests on oxides of divalent Mn or Ni, the gap in r²SCAN with a U was mostly too narrow, by up to 1.8 eV.", "r²SCAN+U can choose the wrong magnetic order, or give one to a crystal that really has none."], "caution": "Some of these results are doubtful; see the notes after them.", "values": {"gap_slope_with_pressure_meV_per_GPa": null, "gap_slope_with_log_volume_eV": null, "least_direct_gap_slope_with_log_volume_eV": null, "log_moment_slope_with_log_volume": 0.02, "hydrostatic_bulk_modulus_GPa": 77.2}, "structure": {"cell": {"a": 16.704, "b": 4.939, "c": 16.78, "beta": 117.89}, "sites": [["Ca", "8f", 0.1561, 0.1635, 0.1439], ["Ni", "4c", 0.25, 0.25, 0], ["Ni", "4e", 0, 0.1386, 0.25], ["Ni", "8f", 0.0955, 0.205, 0.4603], ["P", "8f", 0.0144, 0.2927, 0.6117], ["P", "8f", 0.217, 0.223, 0.3688], ["O", "8f", 0.0219, 0.3975, 0.1293], ["O", "8f", 0.0537, 0.1248, 0.6982], ["O", "8f", 0.0861, 0.2177, 0.9515], ["O", "8f", 0.0726, 0.2212, 0.5654], ["O", "8f", 0.119, 0.2389, 0.3545], ["O", "8f", 0.2253, 0.3222, 0.2877], ["O", "8f", 0.2237, 0.0873, 0.5505], ["O", "8f", 0.2465, 0.4344, 0.1038]], "relaxed_in": "r²SCAN+U (U = 2.4 eV on Ni)", "starting_structure": "a calculated one from the Materials Project"}, "ground_state": {"method": "r²SCAN+U", "program": "dft", "energy_above_hull_meV_per_atom": 12, "band_gap_eV": 3.28, "magnetic_order": "antiferromagnetic"}, "notes_on_the_results": {"notes": ["With 2% less and more volume (steps of 0.02 in ln V), and the shape and atoms relaxed, in the same magnetic order, the pressure changes by +1.66 and −1.42 GPa, which is a bulk modulus of 77.2 GPa. Each 1% of volume changes a by −0.03%, b by 0.46% and c by 0.59%, and the angles too.", "The r²SCAN+U gap changes by −53 meV when squeezed and by +39 meV when stretched. Those make no single slope. The squeezed side alone gives a dE/d ln V of 2.66 eV and the stretched side 1.96, and neither counts as a result.", "The least direct gap changes by −53 meV when squeezed and by +39 meV when stretched. Those make no single slope. The squeezed side alone gives a dE/d ln V of 2.65 eV and the stretched side 1.97, and neither counts as a result.", "The integral of the spin density's size, which is 0.31 μB per atom, changes by −0.04% when squeezed and by +0.04% when stretched, so d ln m/d ln V is 0.02."]}, "run_times": {"this_property": ["r²SCAN+U relaxation in a fixed cell, 11 runs (104 atoms, 40 k-points, spin-polarised): from 7.9 min (5 steps) to 16 min (6 steps) on 16 vCPUs (Intel Xeon), summing to 2.0 h.", "r²SCAN+U single point with band energies, 3 runs (104 atoms, 40 k-points, bands at 40 k-points, spin-polarised): 7.1 to 10 min each on 16 vCPUs (Intel Xeon), summing to 26 min.", "Together these used 40 vCPU-hours."]}}